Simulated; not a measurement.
{"formula": "La2RuRh3P4", "space_group": "P-4m2", "property": "Mössbauer parameters", "of": {"nucleus": "99Ru"}, "method": {"name": "r²SCAN", "program": "dft", "known_error": "In our tests its isomer shifts missed 11 measured ones by 0.06 mm/s on average, of a range of 1.9."}, "notes": ["The parameters are for atoms at rest. Velocities are for the γ ray of 89.4 keV. The coupling is eQVzz, for the excited level's tabulated quadrupole moment Q of +231 mb (Stone, IAEA, INDC(NDS)-0833, 2021).", "The isomer shift is against Ru metal, from the density at the nucleus by a straight line that is fitted to the measured shifts of 11 sites. Four of those are complex ions, which we calculated in salts of our own choice. We haven't compared this nucleus's calculated couplings with measured ones."], "values": {"sites": {"Ru": {"isomer_shift_mm_per_s": -0.52, "quadrupole_coupling_mm_per_s": -0.42, "Vzz_1e21_V_per_m2": -5.39, "asymmetry": 0, "Vzz_axis": "along c"}}}, "structure": {"cell": {"a": 4.197, "c": 9.6}, "sites": [["La", "2g", 0, 0.5, 0.2611], ["Ru", "1a", 0, 0, 0], ["Rh", "1b", 0.5, 0.5, 0], ["Rh", "2g", 0, 0.5, 0.6101], ["P", "1c", 0.5, 0.5, 0.5], ["P", "1d", 0, 0, 0.5], ["P", "2g", 0, 0.5, 0.8695]], "relaxed_in": "r²SCAN", "starting_structure": "a calculated one from the Alexandria database"}, "ground_state": {"method": "r²SCAN", "program": "dft", "energy_above_hull_meV_per_atom": 5, "magnetic_order": "none"}, "notes_on_the_results": {"notes": ["By Löwdin's projections, Ru's d orbitals hold 7.43 electrons, and dxy + dx²−y² − (dxz + dyz)/2 − dz² is −0.27, with z along the axis of Vzz. These counts move charge from anions to cations, so they compare only between sites with like neighbours, and to about 0.03 electron. A positive imbalance makes Vzz more positive, but uneven p orbitals, which aren't counted, often outweigh it."]}, "run_times": {"this_property": ["r²SCAN single point with electric field gradients, 2 runs (10 atoms): 17 s (1,152 k-points) and 22 s (2,352 k-points) on 16 vCPUs (AMD EPYC).", "r²SCAN single point (10 atoms, 576 k-points): 41 s on 4 vCPUs (AMD EPYC).", "Together these used 13 vCPU-minutes."]}}